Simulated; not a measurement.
{"title": "First ligand exchange, on β-Si₃N₄(0001) with 6.0 NH₂ and 6.0 NH per nm²: SiCl₄ binds at N–H and loses Cl as HCl", "sort": "first ligand exchange", "process": "Steps of this sort occur in a precursor's half-cycle of atomic layer deposition. These molecules and this surface are one of many combinations that were calculated for comparison, and need not be a working process.", "equation": "N–H* + SiCl₄ → N–SiCl₃* + HCl", "notation": "A star marks what is bound to the surface.", "surface": "β-Si₃N₄(0001) with 6.0 NH₂ and 6.0 NH per nm²", "molecules": ["SiCl₄, silicon tetrachloride", "HCl, hydrogen chloride"], "series": [{"series": "on several surfaces: SiCl₄ binds at X–H and loses Cl as HCl", "what_changes": "the surface", "here": "β-Si₃N₄(0001) with 6.0 NH₂ and 6.0 NH per nm²"}, {"series": "on β-Si₃N₄(0001) with 6.0 NH₂ and 6.0 NH per nm²: MCl₄ binds at N–H and loses Cl as HCl", "what_changes": "the central atom M", "here": "Si"}, {"series": "on β-Si₃N₄(0001) with 6.0 NH₂ and 6.0 NH per nm²: SiL₄ binds at N–H and loses L as HL", "what_changes": "the ligand L", "here": "Cl"}, {"series": "on β-Si₃N₄(0001) with 6.0 NH₂ and 6.0 NH per nm²: a precursor of Si binds at N–H and loses Cl as HCl", "what_changes": "the rest of the precursor", "here": "SiCl₄"}, {"series": "on β-Si₃N₄(0001) with 6.0 NH₂ and 6.0 NH per nm²: SiCl₄ loses one Cl after another, the first as it arrives from the gas", "what_changes": "the number of ligands already lost", "here": 0}], "method": {"slab": "The slab was cut from the bulk crystal, with five atomic planes. Its lowest layers are held at the bulk's places, and their cut bonds are capped with H. Its top was annealed with the learned potential PET-MAD-S 1.6, and r²SCAN+rVV10 then chose among several forms. The cell has r²SCAN+rVV10's own lattice constants. The crystal's own narrow channels run straight through the slab, to its held back. For this record DFT relaxed all but the 60 held atoms of the slab's 159 (Si₄₅N₆₉H₄₅), in a periodic cell of 13.16 by 13.16 Å at 120° (1.50 nm²) that is 27.5 Å high.", "dft": "Plane-wave PAW DFT in our DFT code, with a cutoff of 510 eV (around which the plane waves fade out), the Γ point alone, Gaussian smearing of 0.01 eV and a dipole correction. Each gas is one molecule in a box, at the same cutoff. Structures were converged on r²SCAN+rVV10's own forces, to 0.03 eV/Å unless a doubt says otherwise, by our optimiser, in which a learned potential only chooses the next point. Each energy is then a single point with a search for lower electronic states, magnetic ones included. The values in HSE06-D3(BJ), rev-vdW-DF2, RPBE and ωB97M-V are such single points on r²SCAN+rVV10's structures, and not those methods' own minima or saddles. RPBE has no dispersion term, so can put a state that dispersion binds, as it does a large adsorbed molecule, far too high.", "search": "Paths were searched with the potential PET-MAD (PET-MAD-S 1.6, learned from r²SCAN without spin), with D3(BJ) added. From 16 choices of reacting atoms it relaxed 211 poses with the bonds half made, tried to climb from 32 of them to saddles, and drove the bonds from 20 other starts, and found 34 paths, repeats included. The choices were of these sorts: at an NH₂ bonded to one Si, with that group's own hydrogen; at an NH₂ bonded to one Si, with the proton brought to an NH bonded to two Si; at an NH₂ bonded to one Si, with the proton brought to an NH₂ bonded to one Si; at an NH bonded to two Si, with that group's own hydrogen; at an NH bonded to two Si, with the proton brought to an NH₂ bonded to one Si; at an NH bonded to two Si, with the proton brought to an NH bonded to two Si. A second learned potential made 160 further searches for saddles and relaxed 200 poses of the adsorbed gas. 6 of the lowest paths were then tried in DFT. Each saddle has a negative curvature in DFT, and was followed down on both sides. A lower path, or another reaction altogether, may exist. Any barrier between the gas and the path's start wasn't searched for in DFT.", "zero_point_terms": "They are harmonic, from the vibrations of 13 atoms at and around the reacting bonds, with all the others held. Each is for r²SCAN+rVV10's own states, and needn't suit a method whose value is between others.", "warnings": "The optimiser's points go through the program's interface for dynamics, which can warn of a trajectory's energy whenever the search jumps to an unrelated structure. A real change of electronic state at a given structure shows against its single point, and is then listed as a doubt."}, "known_errors": ["This sort of step missed our check against measurements. Against 4 measured apparent activation energies, of silanes with silica's OH and of water with Al–CH₃, with zero-point terms added, r²SCAN+rVV10 was off by 0.27 eV on average (31% of their mean size), and too low in 2. On the same structures the error was 0.26 eV (30%) in HSE06-D3(BJ), 0.28 eV (33%) in rev-vdW-DF2, 0.48 eV (56%) in RPBE. Of 5 differences over 0.3 eV between those cases, r²SCAN+rVV10 had the right sign in 3, and was off by 0.45 eV (55%) on average. One reference was measured in supercritical CO₂, and one is our slope through two measured rates. No barrier of a metal precursor, or on a nitride, was checked. As a rough test of energies, one molecule's ligand exchanges in r²SCAN+rVV10 released this share of a whole cycle's measured heat, which includes the film's condensation: 72% for Al₂O₃.", "In 97 random steps of this kind, searched with one potential, a second search with twice the tries found a path more than 0.1 eV lower, or one with no barrier, in 16, where barriers averaged 0.9 eV. Three slower ones hadn't ended, and neither search can find a mechanism that wasn't among its routes.", "On our structures, mostly of non-metals, VASP's single points repeated 133 of r²SCAN+rVV10's barriers to 0.008 eV on average (1% of their mean size), and 159 reaction energies to 0.012 eV (1%). A finer k-mesh moved such values by under 0.01 eV on average (under 1%), and by 0.17 eV at most.", "Energies are electronic ones, extrapolated to no smearing, with no zero-point, thermal or entropy terms and no spin–orbit coupling. They hold for this slab and coverage, and the slab's size wasn't varied for this case."], "doubts": ["Some of these results are doubtful; see the notes after them."], "reacting_bonds": {"site_and_mechanism": "at an NH₂ bonded to one Si, with the proton brought to an NH bonded to two Si (as the search began, since a pair that it drew together doesn't meet on the path)", "bonds_to_form": ["Si160–N134"], "bonds_to_break": ["N134–H137", "Si160–Cl161"], "pairs_that_the_search_drew_together": ["H137–Cl161", "H137–N104"]}, "outcome": "Three saddles were found on the path.", "values": [{"quantity": "barrier", "definition": "The energy of saddle 3 less that of intermediate 2. It's the path's largest rise from a minimum to a later saddle. In ωB97M-V, another of the path's saddles or minima gives a larger value, which is the one given.", "eV": {"r²SCAN+rVV10": 0.19, "HSE06-D3(BJ)": 0.23, "rev-vdW-DF2": 0.21, "RPBE": 0.27, "ωB97M-V": 0.22}, "agreement": "The slab's 4 methods with dispersion span 0.04 eV, or 21% of r²SCAN+rVV10's value.", "zero_point_term_to_add_eV": {"r²SCAN+rVV10": -0.02}}, {"quantity": "saddle's energy from the gas", "definition": "The energy of saddle 1 less that of the reactants apart. It's negative where the saddle lies below the gas's level. In RPBE, another of the path's saddles or minima gives a larger value, which is the one given.", "eV": {"r²SCAN+rVV10": -0.14, "HSE06-D3(BJ)": -0.25, "rev-vdW-DF2": -0.08, "RPBE": 1.14, "ωB97M-V": -0.21}, "agreement": "The slab's 4 methods with dispersion agree on the sign, and span 0.17 eV, or 121% of r²SCAN+rVV10's value. RPBE, without dispersion, has the opposite sign to r²SCAN+rVV10.", "zero_point_term_to_add_eV": {"r²SCAN+rVV10": 0.04}}, {"quantity": "reverse barrier, out of an earlier well", "definition": "The energy of saddle 1 less that of intermediate 2. It's the largest such rise on the way back from the path's end. In RPBE, another of the path's saddles or minima gives a larger value, which is the one given. Intermediate 2 comes before the step's own change is complete, and from the path's end back to it the largest rise is only 0.10 eV in r²SCAN+rVV10.", "eV": {"r²SCAN+rVV10": 0.29, "HSE06-D3(BJ)": 0.39, "rev-vdW-DF2": 0.28, "RPBE": -0.01, "ωB97M-V": 0.24}, "agreement": "The slab's 4 methods with dispersion span 0.15 eV, or 52% of r²SCAN+rVV10's value.", "zero_point_term_to_add_eV": {"r²SCAN+rVV10": -0.02}}, {"quantity": "largest rise", "definition": "Each method's own largest rise from one state to a later one, between the reactants and the products, among the states that it calculated. In r²SCAN+rVV10 it's from intermediate 2 to saddle 3.", "eV": {"r²SCAN+rVV10": 0.19, "HSE06-D3(BJ)": 0.23, "rev-vdW-DF2": 0.21, "RPBE": 1.15, "ωB97M-V": 0.22}, "agreement": "The slab's 4 methods with dispersion span 0.04 eV, or 21% of r²SCAN+rVV10's value.", "zero_point_term_to_add_eV": {"r²SCAN+rVV10": -0.02}}, {"quantity": "adsorption energy", "definition": "The energy of intermediate 2 less that of the reactants apart. It's negative where the gas binds. In that state N134–Si160 formed already, though none of the step's bonds has parted. Only places near the reacting sites were searched.", "eV": {"r²SCAN+rVV10": -0.43, "HSE06-D3(BJ)": -0.64, "rev-vdW-DF2": -0.36, "RPBE": 0.87, "ωB97M-V": -0.45}, "agreement": "The slab's 4 methods with dispersion agree on the sign, and span 0.28 eV, or 65% of r²SCAN+rVV10's value. RPBE, without dispersion, has the opposite sign to r²SCAN+rVV10.", "zero_point_term_to_add_eV": {"r²SCAN+rVV10": 0.05}}, {"quantity": "reaction energy", "definition": "The energy of the products apart less that of the reactants apart. It's negative where the step releases energy. The surface after was relaxed from this path's end, and may not be in its lowest form.", "eV": {"r²SCAN+rVV10": -0.32, "HSE06-D3(BJ)": -0.5, "rev-vdW-DF2": -0.29, "RPBE": 0.32, "ωB97M-V": -0.37}, "agreement": "The slab's 4 methods with dispersion agree on the sign, and span 0.21 eV, or 66% of r²SCAN+rVV10's value. RPBE, without dispersion, has the opposite sign to r²SCAN+rVV10.", "zero_point_term_to_add_eV": {"r²SCAN+rVV10": -0.13}}, {"quantity": "reaction energy before anything leaves", "definition": "The energy of the path's end less that of the reactants apart. At the path's end the acid is a salt, with its proton on N104, 3.0 Å from the halide.", "eV": {"r²SCAN+rVV10": -0.27, "HSE06-D3(BJ)": -0.44, "rev-vdW-DF2": -0.15, "RPBE": 1.15, "ωB97M-V": -0.3}, "agreement": "The slab's 4 methods with dispersion agree on the sign, and span 0.29 eV, or 107% of r²SCAN+rVV10's value. RPBE, without dispersion, has the opposite sign to r²SCAN+rVV10.", "zero_point_term_to_add_eV": {"r²SCAN+rVV10": 0.04}}, {"quantity": "desorption energy of what leaves", "definition": "The energy of the products apart less that of the path's end. It includes the surface's relaxation afterwards, and no barrier to it was searched for. At the path's end the acid is a salt, with its proton on N104, 3.0 Å from the halide.", "eV": {"r²SCAN+rVV10": -0.05, "HSE06-D3(BJ)": -0.06, "rev-vdW-DF2": -0.14, "RPBE": -0.83, "ωB97M-V": -0.07}, "agreement": "The slab's 4 methods with dispersion agree on the sign, and span 0.09 eV. RPBE, without dispersion, has the same sign as r²SCAN+rVV10.", "zero_point_term_to_add_eV": {"r²SCAN+rVV10": -0.17}}], "rate_constants": {"about": "log₁₀ of rates in s⁻¹ over one saddle at one site, by harmonic transition-state theory. Each takes its method's energies, and r²SCAN+rVV10's quantum vibrations of the atoms that the zero-point terms cover, with those under 50 cm⁻¹ raised to that. The spread is that of the methods with dispersion. It isn't the whole error, since tunnelling, other paths, anharmonic motion and the other atoms' entropy are left out. None is given where a barrier is too low for the theory, or from a molecule that the method binds by under 3kT. They haven't been checked against measurements, and aren't rates of growth or etching.", "tables": [{"of": "From the gas over saddle 1. It's for a free site and an ideal gas at 1 Torr, and holds while adsorbed molecules mostly desorb again. None is given where they would mostly fill the site. In RPBE another saddle or minimum gives a larger rise, so there the step is probably slower.", "rates": [{"celsius": 100, "log10_per_second": {"r²SCAN+rVV10": 1.7, "HSE06-D3(BJ)": 3.2, "rev-vdW-DF2": 0.8, "RPBE": -10.2, "ωB97M-V": 2.6}, "spread_in_decades": 2.4}, {"celsius": 200, "log10_per_second": {"r²SCAN+rVV10": 1.6, "HSE06-D3(BJ)": 2.7, "rev-vdW-DF2": 0.8, "RPBE": -7.8, "ωB97M-V": 2.2}, "spread_in_decades": 1.9}, {"celsius": 300, "log10_per_second": {"r²SCAN+rVV10": 1.5, "HSE06-D3(BJ)": 2.4, "rev-vdW-DF2": 0.9, "RPBE": -6.3, "ωB97M-V": 2.0}, "spread_in_decades": 1.5}, {"celsius": 400, "log10_per_second": {"r²SCAN+rVV10": 1.4, "HSE06-D3(BJ)": 2.2, "rev-vdW-DF2": 0.9, "RPBE": -5.2, "ωB97M-V": 1.9}, "spread_in_decades": 1.3}]}, {"of": "From intermediate 2 over saddle 3. The molecule can desorb instead, so this doesn't rank gases by how readily they react. In ωB97M-V another saddle or minimum gives a larger rise, so there the step is probably slower.", "rates": [{"celsius": 100, "log10_per_second": {"r²SCAN+rVV10": 10.3, "HSE06-D3(BJ)": 9.8, "rev-vdW-DF2": 10.0, "RPBE": null, "ωB97M-V": 10.6}, "spread_in_decades": 0.8}, {"celsius": 200, "log10_per_second": {"r²SCAN+rVV10": 10.8, "HSE06-D3(BJ)": 10.4, "rev-vdW-DF2": 10.6, "RPBE": null, "ωB97M-V": 11.1}, "spread_in_decades": 0.7}, {"celsius": 300, "log10_per_second": {"r²SCAN+rVV10": 11.2, "HSE06-D3(BJ)": 10.8, "rev-vdW-DF2": 10.9, "RPBE": null, "ωB97M-V": 11.4}, "spread_in_decades": 0.6}, {"celsius": 400, "log10_per_second": {"r²SCAN+rVV10": 11.4, "HSE06-D3(BJ)": 11.1, "rev-vdW-DF2": 11.2, "RPBE": null, "ωB97M-V": 11.6}, "spread_in_decades": 0.5}]}]}, "notes": ["Where two minima follow each other on the path, the saddle between them wasn't located. They can differ in conformation or in bonding.", "A separate search over sites and conformers found no product of this equation alone that lies more than 0.05 eV below this path's."], "states": {"about": "All of these are r²SCAN+rVV10's, unless a key names another method. An atom's number is its place in the cell, and a bonded neighbour is any atom within about 1.3 times the sum of the covalent radii, which at a saddle can be a mere contact. Energies count from the surface before the step, with any arriving gas far away. An imaginary wavenumber is from DFT's curvature along a direction that the optimiser's model gave, so its size is a lower limit. Stiff vibrations are the harmonic ones above 1300 cm⁻¹, of the atoms around the reacting bonds alone. A slab's gap and edges are those of the whole thin slab at its k-points, surface states and underside included, so they aren't the material's own. Where a molecule has no bound empty level, its LUMO is a state of its box. The dipole is the whole cell's, and is positive where its positive end is on top.", "in_order": [{"state": "the surface before the step", "is": "a minimum", "lengths_Å": {"N134–H137": 1.01, "H137–N104": 3.8}, "stiff_vibrations_per_cm": [1537, 3417, 3520, 3625], "bonded_neighbours_Å": {"N104": "H128 1.02, Si68 1.71, Si91 1.71", "N134": "H140 1.01, H137 1.01, Si86 1.73", "H137": "N134 1.01"}, "bader_charges_e": {"N104": -2.03, "N134": -1.57, "H137": 0.36}, "gap_eV": {"r²SCAN+rVV10": 3.73, "HSE06-D3(BJ)": 4.21}, "band_edges_from_the_vacuum_eV": {"r²SCAN+rVV10": {"highest_filled": -4.25, "lowest_empty": -0.52}, "HSE06-D3(BJ)": {"highest_filled": -4.84, "lowest_empty": -0.63}}, "dipole_e_Å": 0.76}, {"state": "the arriving gas", "is": "a molecule of SiCl₄", "lengths_Å": {"Si160–Cl161": 2.02}, "bonded_neighbours_Å": {"Si160": "Cl164 2.02, Cl163 2.02, Cl162 2.02, Cl161 2.02", "Cl161": "Si160 2.02"}, "bader_charges_e": {"Si160": 3.03, "Cl161": -0.76}, "homo_lumo_gap_eV": {"r²SCAN+rVV10": 7.08, "HSE06-D3(BJ)": 7.89}}, {"state": "the path's start", "is": "a minimum", "energy_eV": -0.32, "lengths_Å": {"Si160–N134": 4.0, "N134–H137": 1.01, "Si160–Cl161": 2.03, "H137–Cl161": 2.77, "H137–N104": 3.8}}, {"state": "saddle 1", "is": "a saddle", "energy_eV": -0.14, "lengths_Å": {"Si160–N134": 2.64, "N134–H137": 1.02, "Si160–Cl161": 2.05, "H137–Cl161": 2.71, "H137–N104": 2.77}, "angles_deg": {"H137–N134–Si160": 92, "Cl161–Si160–N134": 79}, "imaginary_wavenumber_per_cm": 64, "stiff_vibrations_per_cm": [1593, 3397, 3435, 3521], "bonded_neighbours_Å": {"N104": "H128 1.02, Si68 1.71, Si91 1.71", "N134": "H137 1.02, H140 1.02, Si86 1.76", "H137": "N134 1.02", "Si160": "Cl164 2.04, Cl162 2.05, Cl161 2.05, Cl163 2.07", "Cl161": "Si160 2.05"}, "bader_charges_e": {"N104": -2.03, "N134": -1.52, "H137": 0.36, "Si160": 2.99, "Cl161": -0.77}, "gap_eV": {"r²SCAN+rVV10": 3.15, "HSE06-D3(BJ)": 3.95}, "dipole_e_Å": 0.09}, {"state": "intermediate 1", "is": "a minimum", "energy_eV": -0.32, "lengths_Å": {"Si160–N134": 2.02, "N134–H137": 1.02, "Si160–Cl161": 2.1, "H137–Cl161": 2.59, "H137–N104": 2.61}}, {"state": "intermediate 2", "is": "a minimum", "energy_eV": -0.43, "lengths_Å": {"Si160–N134": 1.84, "N134–H137": 1.06, "Si160–Cl161": 2.19, "H137–Cl161": 2.65, "H137–N104": 1.72}, "stiff_vibrations_per_cm": [1569, 2759, 3260, 3384], "bonded_neighbours_Å": {"N104": "H128 1.03, Si68 1.72, Si91 1.74", "N134": "H140 1.02, H137 1.06, Si160 1.84, Si86 1.86", "H137": "N134 1.06", "Si160": "N134 1.84, Cl162 2.07, Cl163 2.09, Cl161 2.19, Cl164 2.23", "Cl161": "Si160 2.19"}, "bader_charges_e": {"N104": -2.02, "N134": -1.75, "H137": 0.49, "Si160": 3.02, "Cl161": -0.77}, "gap_eV": {"r²SCAN+rVV10": 3.98, "HSE06-D3(BJ)": 4.74}, "dipole_e_Å": -0.33}, {"state": "saddle 2", "is": "a saddle", "energy_eV": -0.31, "lengths_Å": {"Si160–N134": 1.79, "N134–H137": 1.3, "Si160–Cl161": 2.2, "H137–Cl161": 2.86, "H137–N104": 1.29}, "angles_deg": {"H137–N134–Si160": 118, "Cl161–Si160–N134": 90}, "imaginary_wavenumber_per_cm": 902, "stiff_vibrations_per_cm": [1520, 1634, 3153, 3393], "bonded_neighbours_Å": {"N104": "H128 1.04, H137 1.29, Si68 1.76, Si91 1.78", "N134": "H140 1.02, H137 1.30, Si160 1.79, Si86 1.81", "H137": "N104 1.29, N134 1.30", "Si160": "N134 1.79, Cl162 2.08, Cl163 2.09, Cl161 2.20, Cl164 2.26", "Cl161": "Si160 2.20"}, "bader_charges_e": {"N104": -1.93, "N134": -1.86, "H137": 0.51, "Si160": 3.02, "Cl161": -0.78}, "gap_eV": {"r²SCAN+rVV10": 4.24, "HSE06-D3(BJ)": 4.96}, "dipole_e_Å": -0.5}, {"state": "intermediate 3", "is": "a minimum", "energy_eV": -0.4, "lengths_Å": {"Si160–N134": 1.75, "N134–H137": 1.68, "Si160–Cl161": 2.23, "H137–Cl161": 3.04, "H137–N104": 1.07}}, {"state": "saddle 3", "is": "a saddle", "energy_eV": -0.24, "lengths_Å": {"Si160–N134": 1.72, "N134–H137": 1.74, "Si160–Cl161": 2.79, "H137–Cl161": 2.93, "H137–N104": 1.05}, "angles_deg": {"H137–N134–Si160": 120, "Cl161–Si160–N134": 81}, "imaginary_wavenumber_per_cm": 90, "stiff_vibrations_per_cm": [1569, 2824, 3242, 3393], "bonded_neighbours_Å": {"N104": "H128 1.03, H137 1.05, Si68 1.81, Si91 1.83", "N134": "H140 1.02, Si160 1.72, Si86 1.77", "H137": "N104 1.05", "Si160": "N134 1.72, Cl163 2.04, Cl162 2.05, Cl164 2.13", "Cl161": "none"}, "bader_charges_e": {"N104": -1.8, "N134": -1.95, "H137": 0.48, "Si160": 3.04, "Cl161": -0.76}, "gap_eV": {"r²SCAN+rVV10": 4.3, "HSE06-D3(BJ)": 5.03}, "dipole_e_Å": -0.49}, {"state": "the path's end", "is": "a minimum", "energy_eV": -0.27, "lengths_Å": {"Si160–N134": 1.7, "N134–H137": 1.8, "Si160–Cl161": 3.23, "H137–Cl161": 2.99, "H137–N104": 1.04}, "stiff_vibrations_per_cm": [1559, 3011, 3174, 3373], "bonded_neighbours_Å": {"N104": "H128 1.04, H137 1.04, Si68 1.81, Si91 1.83", "N134": "H140 1.03, Si160 1.70, Si86 1.77", "H137": "N104 1.04", "Si160": "N134 1.70, Cl163 2.03, Cl162 2.03, Cl164 2.08", "Cl161": "none"}, "bader_charges_e": {"N104": -1.79, "N134": -1.95, "H137": 0.47, "Si160": 3.08, "Cl161": -0.78}, "gap_eV": {"r²SCAN+rVV10": 4.39, "HSE06-D3(BJ)": 5.06}, "dipole_e_Å": -0.41}, {"state": "the surface after the step", "is": "a minimum", "lengths_Å": {"Si160–N134": 1.66}, "stiff_vibrations_per_cm": [3002, 3309], "bonded_neighbours_Å": {"N104": "H128 1.03, Si68 1.72, Si91 1.72", "N134": "H140 1.04, Si160 1.66, Si86 1.74", "Si160": "N134 1.66, Cl162 2.05, Cl164 2.05, Cl163 2.05"}, "bader_charges_e": {"N104": -2.02, "N134": -2.09, "Si160": 3.08}, "gap_eV": {"r²SCAN+rVV10": 3.91, "HSE06-D3(BJ)": 4.47}, "band_edges_from_the_vacuum_eV": {"r²SCAN+rVV10": {"highest_filled": -4.88, "lowest_empty": -0.97}, "HSE06-D3(BJ)": {"highest_filled": -5.48, "lowest_empty": -1.0}}, "dipole_e_Å": 0.24}, {"state": "the leaving gas", "is": "a molecule of HCl", "lengths_Å": {"H137–Cl161": 1.28}, "stiff_vibrations_per_cm": [2970], "bonded_neighbours_Å": {"H137": "Cl161 1.28", "Cl161": "H137 1.28"}, "bader_charges_e": {"H137": 0.29, "Cl161": -0.29}, "homo_lumo_gap_eV": {"r²SCAN+rVV10": 7.77, "HSE06-D3(BJ)": 8.29}}]}, "structures": {"about": "Positions in Å of the reacting groups and the atoms that hold them, with the vacuum along +z. The slab is periodic in its plane, so two bonded atoms may be printed a cell apart. The minima and saddles are r²SCAN+rVV10's.", "the path's start": "Si68 2.67 7.40 11.56; Si86 1.54 9.81 13.02; Si91 1.14 5.16 13.02; N104 2.17 6.52 12.94; H128 2.93 6.48 13.62; N134 2.11 8.98 14.42; H137 2.14 9.53 15.27; H140 1.79 8.03 14.59; Si160 0.48 9.17 18.07; Cl161 2.42 9.74 18.01; Cl162 0.29 7.32 17.25; Cl163 -0.14 9.13 19.99; Cl164 -0.63 10.48 17.01", "saddle 1": "Si68 2.67 7.40 11.55; Si86 1.54 9.82 13.02; Si91 1.14 5.15 13.01; N104 2.18 6.50 12.93; H128 2.94 6.43 13.61; N134 1.92 8.90 14.47; H137 2.91 8.66 14.50; H140 1.47 7.99 14.36; Si160 1.82 9.12 17.10; Cl161 3.58 10.10 16.69; Cl162 1.91 7.09 16.85; Cl163 1.79 9.26 19.17; Cl164 0.07 10.05 16.64", "saddle 2": "Si68 2.70 7.41 11.53; Si86 1.48 9.82 13.00; Si91 1.14 5.16 13.04; N104 2.23 6.57 13.01; H128 3.08 6.32 13.53; N134 1.56 8.66 14.38; H137 1.89 7.56 13.77; H140 0.55 8.51 14.47; Si160 2.07 8.86 16.08; Cl161 4.05 8.02 15.59; Cl162 1.58 7.21 17.26; Cl163 3.00 10.53 16.95; Cl164 0.08 9.83 16.52", "saddle 3": "Si68 2.71 7.44 11.50; Si86 1.48 9.84 13.03; Si91 1.12 5.10 13.03; N104 2.23 6.55 13.00; H128 3.10 6.40 13.54; N134 1.53 8.80 14.46; H137 1.83 7.31 13.62; H140 0.54 8.53 14.50; Si160 1.93 8.96 16.12; Cl161 4.24 7.65 15.26; Cl162 1.72 7.24 17.21; Cl163 3.33 10.28 16.78; Cl164 0.19 9.98 16.81", "the path's end": "Si68 2.71 7.44 11.51; Si86 1.46 9.85 13.03; Si91 1.13 5.10 13.03; N104 2.25 6.56 13.02; H128 3.12 6.43 13.56; N134 1.48 8.83 14.49; H137 1.83 7.29 13.63; H140 0.53 8.44 14.44; Si160 1.70 9.09 16.16; Cl161 4.36 7.52 15.21; Cl162 1.60 7.35 17.21; Cl163 3.25 10.27 16.72; Cl164 0.02 10.13 16.82"}, "notes_on_the_results": {"doubts": ["Off the path, the search met a minimum at -0.60 eV in r²SCAN+rVV10, in which bonds have already changed (H137–N143 formed, and N134–H137 parted). So there may be an easier way, and no value counts from it."]}, "run_times": ["search for the step's paths with the learned potential PET-MAD and D3(BJ) (164 atoms): 8,328 s on 16 vCPUs (AMD EPYC).", "first guesses at the step's saddles with the learned potential PET-MAD and D3(BJ) (164 atoms): 548 s on 16 vCPUs (Intel Xeon).", "searches for saddles and their ends with a learned potential, and not DFT, 3 runs (164 atoms): 29 to 527 s each on one shared H100.", "turning groups about their bonds, with no energies: 3 s on 4 vCPUs (AMD EPYC).", "relaxations with a learned potential, and not DFT, 2 runs (162 to 164 atoms): 27 to 29 s each on one shared H100.", "checks of the proposed structures with the learned potential PET-MAD and D3(BJ), 2 runs (164 atoms): 32 to 1,199 s each on 8 vCPUs (AMD EPYC, Intel Xeon).", "r²SCAN+rVV10 relaxation in our DFT code, with the learned potential PET-MAD choosing the steps, 10 runs (159 to 164 atoms): 34 to 115 s each on 16 vCPUs (AMD EPYC).", "r²SCAN+rVV10 single point in our DFT code, with a search for lower electronic states, 18 runs (159 to 164 atoms): 48 to 135 s each on 16 vCPUs (AMD EPYC, Intel Xeon).", "r²SCAN+rVV10 relaxation of a molecule in our DFT code, with the learned potential PET-MAD choosing the steps, 2 runs (2 to 5 atoms): 17 to 23 s each on 8 vCPUs (AMD EPYC).", "r²SCAN+rVV10 single point of a molecule in our DFT code, with a search for lower electronic states, 2 runs (2 to 5 atoms): 17 to 21 s each on 8 vCPUs (AMD EPYC).", "r²SCAN+rVV10 search for saddles and their ends in our DFT code, with the learned potential PET-MAD choosing the steps, 2 runs (164 atoms): 901 to 2,764 s each on 16 vCPUs (AMD EPYC, Intel Xeon).", "search for the lowest product with the learned potential PET-MAD and D3(BJ) (164 atoms): 559 s on 16 vCPUs (AMD EPYC).", "rev-vdW-DF2 single point of a molecule in our DFT code, with a search for lower electronic states, 2 runs (2 to 5 atoms): 14 to 18 s each on 8 vCPUs (AMD EPYC).", "RPBE single point of a molecule in our DFT code, with a search for lower electronic states, 2 runs (2 to 5 atoms): 7 to 9 s each on 8 vCPUs (AMD EPYC).", "HSE06-D3(BJ) single point of a molecule in our DFT code, with a search for lower electronic states, 2 runs (2 to 5 atoms): 17 to 18 s each on 8 vCPUs (AMD EPYC).", "ωB97M-V single point of a molecule in our DFT code, with a search for lower electronic states, 2 runs (2 to 5 atoms): 40 to 68 s each on 8 vCPUs (AMD EPYC).", "rev-vdW-DF2 single point in our DFT code, with a search for lower electronic states, 2 runs (159 to 164 atoms): 31 to 74 s each on 16 vCPUs (AMD EPYC).", "RPBE single point in our DFT code, with a search for lower electronic states, 2 runs (159 to 164 atoms): 21 to 43 s each on 16 vCPUs (AMD EPYC).", "HSE06-D3(BJ) single point in our DFT code, with a search for lower electronic states, 2 runs (159 to 164 atoms): 13 to 18 s each on one H200.", "ωB97M-V single point in our DFT code, with a search for lower electronic states (159 atoms): 23 s on one H200.", "rev-vdW-DF2 single points on 6 structures in our DFT code, with a search for lower electronic states (164 atoms): 544 s on 16 vCPUs (Intel Xeon).", "RPBE single points on 6 structures in our DFT code, with a search for lower electronic states (164 atoms): 149 s on 16 vCPUs (AMD EPYC).", "HSE06-D3(BJ) single points on 6 structures in our DFT code, with a search for lower electronic states (164 atoms): 79 s on one H100.", "ωB97M-V single points on 6 structures in our DFT code, with a search for lower electronic states (164 atoms): 175 s on one H100.", "r²SCAN+rVV10 force constants by finite differences in our DFT code, 8 runs (159 to 164 atoms): 405 to 785 s each on 16 vCPUs (AMD EPYC).", "r²SCAN+rVV10 force constants by finite differences in our DFT code, 2 runs (2 to 5 atoms): 34 to 68 s each on 8 vCPUs (AMD EPYC).", "ωB97M-V single point in our DFT code, with a search for lower electronic states (164 atoms): 37 s on one H100."]}